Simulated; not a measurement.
{"formula": "LaPd3Au9", "space_group": "C2/m", "property": "orbital make-up of the electronic states", "method": {"name": "r²SCAN, with Löwdin's projections of the states", "program": "our DFT code", "known_error": "In our tests on 61 crystals, our DFT code and VASP agreed within 0.05 eV on a centre and 1 point on a share nine times in ten, but another choice of orbitals often changes a share by 10 to 60% of itself, and typically moves a centre by 0.1 eV, or by 0.3 for an early metal's d and 0.7 for a metal's p."}, "notes": ["Our DFT code projects the states on free atoms' orbitals, made orthogonal by Löwdin's method, and our own script averages over energy, so counts and shares are approximate.", "A shell's centre is the mean energy of the middle 80% of its filled states, over all its element's atoms, and its marks are the means around their 10% and 90% points. Its count includes its share of the bonds, so a formally empty shell has one too.", "Energies are from the Fermi level, and states are counted down to −12 eV, or −17 for La 5d. A shell may have gaps between its marks, so its centre is a mean and needn't be a level. Weight in a distant band can pull a mark far out, and the centre too.", "Densities of states are of both spins, and are converged to about 5%, except beside narrow peaks and in dips. Those at the Fermi level are averaged over about 0.1 eV, so beside a steep edge they take in its tail.", "The d shell of La is wide enough to take in part of the neighbours' states, so its weight in the filled states and at the Fermi level can be too high.", "The f shell of La is empty in the free atom, so its count is mixed in from other states, and its weight in the filled states and at the Fermi level depends much on the projection.", "These states are calculated without spin–orbit coupling, which would split Au 5d."], "caution": "Some of these results are doubtful; see the notes after them.", "structure": {"cell": {"a": 5.658, "b": 13.028, "c": 7.104, "beta": 112.37}, "sites": [["La", "2a", 0, 0, 0], ["Pd", "2c", 0, 0, 0.5], ["Pd", "4e", 0.25, 0.25, 0], ["Au", "2d", 0, 0.5, 0.5], ["Au", "8j", 0.1087, 0.3909, 0.2155], ["Au", "8j", 0.1556, 0.1729, 0.3389]], "relaxed_in": "r²SCAN", "starting_structure": "a calculated one from the Alexandria database"}, "values": {"filled_shells": {"La 5d": {"electrons_per_atom": 1.9, "centre_eV": -3.62, "lower_mark_eV": -6.2, "upper_mark_eV": -0.8}, "La 4f": {"electrons_per_atom": 0.2, "centre_eV": -2.57, "lower_mark_eV": -5.2, "upper_mark_eV": -0.3}, "Pd 4d": {"electrons_per_atom": 9.4, "centre_eV": -2.54, "lower_mark_eV": -5.2, "upper_mark_eV": -1.0}, "Au 5d": {"electrons_per_atom": 9.7, "centre_eV": -4.19, "lower_mark_eV": -5.9, "upper_mark_eV": -2.1}}, "states_at_the_fermi_level_per_eV_per_atom": 0.3, "mean_states_per_eV_per_atom_in_ranges_from_the_fermi_level": {"−1.5 to 0 eV": 0.65, "−0.3 to 0 eV": 0.3, "0 to 0.3 eV": 0.33, "0 to 1.5 eV": 0.35}, "shares_at_the_fermi_level_percent": {"Pd 4d": 24, "Au 5d": 19, "La 5d": 9, "La 4f": 1, "the rest": 47}, "states_at_the_fermi_level_per_eV_per_atom_of_its_element": {"La 5d": 0.35, "La 4f": 0.056, "Pd 4d": 0.32, "Au 5d": 0.083}}, "ground_state": {"method": "r²SCAN", "program": "our DFT code", "energy_above_hull_meV_per_atom": 19, "magnetic_order": "none"}, "notes_on_the_results": {"notes": ["Within 1.5 eV of the Fermi level the density of states, per eV and atom and averaged over about 0.1 eV, is highest (1.35) at the lower end of that range. Within 1.5 eV of the Fermi level it is lowest (0.26) at +0.85 eV.", "The rest of the states lies in shells that aren't named, such as most elements' outer s, or in no orbital, as between the atoms. At the Fermi level it is so large that the named shells are a poor description. Most metals' empty p shells aren't projected on, so their neighbours' counts and shares take in part of that weight."]}, "run_times": {"this_property": ["Our DFT code, r²SCAN single point with density of states (13 atoms, 384 k-points, 1,960-point k-mesh for the density of states): 2.3 min on 16 vCPUs (Intel Xeon)."]}}